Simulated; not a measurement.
{"material": "amorphous Zr₅₇Ba₃₃Ti₁₀ oxide", "nominal_atomic_percent": {"Ba": 12.36, "O": 62.55, "Ti": 3.75, "Zr": 21.35}, "how_its_cells_were_made": "The learned potential PET-MAD-S 1.6 cooled 6 melts of about 100 atoms (starting temperature 3900 to 4400 K) at 86 to 98 K/ps, with its pressure corrected to DFT's, to 45% of their starting temperature, and then to 300 K in a few ps. VASP, in r²SCAN+rVV10 without spin, then relaxed each glass's atoms and volume at 0 K. Springs kept the hot anions from pairing. So fast a quench leaves more disorder than a real glass has, and the composition may really crystallise or unmix.", "cell": "Number 3 of 6. One cell's values scatter about the glass's.", "atoms_in_the_cell": {"Ba": 13, "O": 63, "Ti": 3, "Zr": 22}, "structure": {"method": "A learned potential's quench, last relaxed in r²SCAN+rVV10 by our DFT code.", "cubic_cell_side_angstrom": 11.681, "positions_angstrom": {"Ba": [[4.65, 6.52, 11.23], [7.76, 0.99, 11.29], [3.96, 0.66, 8.21], [2.64, 9.17, 3.74], [5.94, 0.25, 3.47], [3.4, 7.88, 8.02], [10.02, 6.19, 3.26], [9.99, 10.2, 8.93], [6.46, 4.26, 2.3], [0.45, 7.64, 10.91], [1.95, 4.6, 1.7], [6.23, 7.36, 5.02], [10.23, 1.95, 3.17]], "O": [[5.89, 8.32, 9.5], [1.54, 9.04, 1.18], [1.27, 2.16, 6.81], [11.35, 7.79, 8.14], [8.61, 5.98, 7.25], [4.57, 9.81, 7.03], [10.18, 3.96, 4.91], [3.75, 5.72, 5.62], [4.55, 11.38, 11.06], [11.19, 1.22, 9.55], [8.46, 4.92, 0.69], [10.25, 8.1, 5.02], [8.22, 10.18, 10.73], [8.92, 2.99, 9.88], [10.29, 10.37, 2.28], [9.0, 7.52, 9.39], [7.38, 8.78, 7.05], [5.24, 9.42, 3.6], [2.86, 8.69, 10.31], [7.94, 2.33, 5.23], [3.52, 1.97, 3.38], [4.44, 4.12, 0.54], [6.7, 3.85, 7.37], [1.78, 7.98, 5.92], [2.61, 11.16, 2.08], [10.55, 1.51, 6.5], [2.12, 5.67, 10.94], [10.27, 5.5, 10.29], [8.57, 11.62, 4.1], [8.65, 0.88, 8.22], [7.02, 10.44, 1.22], [11.09, 4.35, 1.79], [10.71, 9.96, 11.46], [5.89, 1.82, 1.27], [3.62, 4.87, 8.61], [4.22, 2.75, 6.41], [0.14, 10.27, 4.68], [2.6, 0.24, 5.8], [7.02, 5.64, 9.94], [6.63, 11.56, 6.25], [9.5, 2.16, 0.81], [9.88, 7.57, 0.76], [0.58, 10.41, 7.36], [9.87, 3.79, 7.59], [9.68, 10.51, 6.2], [1.54, 3.96, 4.93], [6.25, 11.01, 9.05], [0.39, 0.97, 1.33], [8.24, 8.72, 2.97], [5.84, 2.58, 10.05], [11.64, 5.81, 6.19], [5.68, 6.71, 2.31], [0.99, 1.34, 3.99], [4.81, 8.96, 0.59], [7.61, 5.26, 4.48], [2.66, 2.27, 9.96], [0.51, 4.63, 8.32], [7.33, 8.02, 0.22], [1.48, 11.18, 11.07], [1.51, 6.57, 3.37], [2.58, 2.05, 0.85], [5.69, 6.41, 7.35], [0.45, 3.42, 11.03]], "Ti": [[9.97, 2.04, 8.5], [2.11, 1.14, 2.45], [6.23, 10.2, 7.41]], "Zr": [[3.13, 10.03, 11.68], [11.65, 8.71, 6.32], [2.69, 2.22, 5.24], [4.5, 2.26, 0.0], [8.62, 6.56, 11.22], [8.95, 9.42, 0.87], [6.21, 8.6, 2.09], [11.62, 3.67, 6.35], [0.57, 0.16, 6.01], [8.38, 4.17, 5.89], [9.64, 9.86, 4.18], [1.91, 4.24, 9.64], [10.39, 5.99, 8.25], [10.19, 3.84, 0.13], [6.21, 9.86, 10.8], [8.53, 0.56, 6.07], [1.06, 1.48, 11.03], [0.29, 10.59, 1.14], [1.75, 6.02, 5.17], [7.24, 7.25, 8.35], [4.71, 4.63, 7.02], [7.18, 3.77, 9.28]]}}, "density": {"method": "The volume that VASP's r²SCAN+rVV10 gave after the learned potential's quench.", "known_error": "It was 4% from the measured density (root mean square) in 45 oxide glasses and dense films.", "g_per_cm3": 5.15}, "thermal_conductivity": {"method": "Calculated by the harmonic theory of Allen and Feldman, in r²SCAN+rVV10 without spin, by our plane-wave PAW DFT code. That relaxed the cell's atoms again at its volume, to 0.003 eV/Å, and found its force constants by perturbation theory, at 500 eV and Γ. They were interpolated to 4×4×4 wavevectors, with the long-ranged forces of the Born charges. A mode's diffusivity sums its couplings to the others by the heat flux, and we gave that sum's delta function a Gaussian's standard deviation of 0.94 meV, which is four spacings of the lower half of the modes. The modes have Bose–Einstein statistics, and the structure is frozen at every temperature. Anharmonicity, the long free paths of sound waves, any electrons' heat and a film's interfaces are left out.", "known_error": "It usually reads low, and it failed its check on films. For about 55 bulk oxide glasses at room temperature, it gave a median 0.8 of the measured value, and 0.65 to 1.1 for eight in ten. About a quarter of those were measured as diffusivities, which we multiplied by our own heat capacities. For 19 oxide and nitride films the median was 0.8 too, but that range was 0.5 to 1.6, and it predicted the changes between one laboratory's films no better than assuming none. In–Zn and In–Ga–Zn oxides read 0.45 to 0.75, and no oxide of Hf or Zr could be checked. Other temperatures are nearly unchecked, and the cold values can be much lower still, as Si₃N₄'s was at 100 K.", "at_300_k_w_per_m_k": 0.636, "along_x_y_and_z_at_300_k_w_per_m_k": [0.652, 0.651, 0.605], "by_temperature_w_per_m_k": {"100 K": 0.346, "150 K": 0.458, "200 K": 0.539, "250 K": 0.596, "300 K": 0.636, "400 K": 0.685, "500 K": 0.713, "600 K": 0.729}}, "dielectric_response": {"method": "Perturbation theory in r²SCAN+rVV10 by our DFT code, on a shifted 2×2×2 mesh, with the ions' part from the harmonic modes at Γ. One soft mode can dominate that part in a cell.", "known_error": "These weren't themselves checked against measurements. In 356 oxide cells both constants were a median 2% above those of a method in VASP, whose static constant erred by about 25% against measured oxides. That one was 1.6 to 1.8 times too high for five of nine films with much La or Zr, and only 0.4 to 0.6 of the four highest measured constants, those of Nb₂O₅, SrTa₂O₆, LaLuO₃ and a bismuth borate.", "electronic_dielectric_constant": 3.92, "static_dielectric_constant": 16.9, "mean_born_charges_e": {"Ba": 2.79, "O": -2.4, "Ti": 3.97, "Zr": 4.7}}, "run_times": ["r²SCAN+rVV10 relaxation, perturbation theory with a field and Allen–Feldman sums in our DFT code (101 atoms): 839 s on 16 vCPUs (AMD EPYC)."]}